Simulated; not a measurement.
{"formula": "HfPdSb", "space_group": "Pnma", "property": "surface energy and work function", "of": {"face": "(0 0 1)", "termination": "Pd, with Sb at 0.20 Å beneath it as cut"}, "method": {"name": "r²SCAN on a slab", "program": "dft", "known_error": "In our r²SCAN tests, work functions were 0.2 eV too low on average and up to 0.7 (37 faces of 16 crystals), and five elements' mean surface energies within 21% of measurement; compounds' are untested."}, "notes": ["The surface stress is rough: in our test on one face of a metal, it went from 0.8 to 1.9 N/m with the mesh and the thickness.", "The cut breaks 13.7 Hf–Pd (3.09 to 3.24 Å), 13.7 Pd–Sb (2.65 Å) and 6.9 Hf–Sb (2.93 Å) bonds per nm², for the two new faces together.", "The slab is bare and stoichiometric. A learned potential (PET-OMat) chose its cut and starting positions, from which r²SCAN relaxed it. A reconstruction may have been missed, and no other thickness was tried.", "The values leave out spin–orbit coupling."], "values": {"surface_energy_J_per_m2": 1.05, "work_function_eV": 4.32, "tensile_surface_stress_averaged_over_directions_N_per_m": 1.5, "outer_atoms_move_out_from_slab_middle_A": {"Pd": {"least": -0.13, "greatest": 0.01}}}, "structure": {"cell": {"a": 6.642, "b": 4.393, "c": 7.951}, "sites": [["Hf", "4c", 0.0166, 0.25, 0.2078], ["Pd", "4c", 0.1662, 0.25, 0.5754], ["Sb", "4c", 0.2578, 0.25, 0.9]], "relaxed_in": "r²SCAN", "starting_structure": "a calculated one from the Materials Cloud three-dimensional crystals database, as copied in the data set Massive Atomic Diversity", "slab": {"atoms": 48, "thickness_A": 15.9, "surface_cell": {"a": 6.64, "b": 8.79, "gamma": 90.0}}}, "ground_state": {"method": "r²SCAN", "program": "dft", "energy_above_hull_meV_per_atom": 117, "magnetic_order": "none"}, "notes_on_the_results": {"notes": ["Relaxing forms new Pd–Pd bonds of 2.83 Å, and doubles the face's cell."]}, "run_times": {"this_property": ["The learned potential PET-OMat, first guess at the structure, which DFT may not use (12 atoms): 12 s on 4 vCPUs (Intel Xeon).", "The learned potential PET-OMat, screening and relaxations of candidate slabs, 3 runs (at most 112 atoms): from 46 s (1 face) to 4.3 min (13 faces) on 16 vCPUs, summing to 6.2 min.", "r²SCAN relaxation in a fixed cell, 3 runs (cell with vacuum): from 29 s (24 atoms, 45 k-points, 5 steps) to 2.8 min (48 atoms, 30 k-points, 8 steps) on 16 vCPUs (AMD EPYC), summing to 5.2 min.", "r²SCAN single point, 6 runs: from 19 s (12 atoms, 875 k-points) to 1.9 min (48 atoms, 63 k-points, cell with vacuum) on 16 vCPUs, summing to 6.4 min.", "Together these used 4.8 vCPU-hours.", "These runs were for 3 cuts of its faces together."]}}